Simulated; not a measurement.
{"formula": "Cu3Al", "space_group": "P4/mmm", "property": "surface energy and work function", "of": {"face": "(1 1 0)", "terminations": ["CuAl, with 2 Cu at 1.29 Å beneath it as cut", "2 Cu, with CuAl at 1.29 Å beneath it as cut"]}, "method": {"name": "r²SCAN on a slab", "program": "dft", "known_error": "In our r²SCAN tests, work functions were 0.2 eV too low on average and up to 0.7 (37 faces of 16 crystals), and five elements' mean surface energies within 21% of measurement; compounds' are untested."}, "notes": ["The surface stress is rough: in our test on one face of a metal, it went from 0.8 to 1.9 N/m with the mesh and the thickness.", "The cut breaks 32.0 Cu–Al (2.57 to 2.58 Å) and 32.0 Cu–Cu (2.57 to 2.58 Å) bonds per nm², for the two new faces together.", "The slab's two sides differ, so its energy and stress are their means, and any pair of numbers is in the order of the terminations.", "The slab is bare and stoichiometric. A learned potential (PET-OMat) chose its cut and starting positions, from which r²SCAN relaxed it, with its middle held. A reconstruction may have been missed, and no other thickness was tried."], "structure": {"cell": {"a": 3.629, "c": 3.667}, "sites": [["Cu", "1a", 0, 0, 0], ["Cu", "2e", 0, 0.5, 0.5], ["Al", "1c", 0.5, 0.5, 0]], "relaxed_in": "r²SCAN", "starting_structure": "a calculated one from the Alexandria database", "slab": {"atoms": 24, "thickness_A": 15.5, "surface_cell": {"a": 3.63, "b": 5.16, "gamma": 90.0}}}, "values": {"mean_surface_energy_J_per_m2": 1.81, "work_function_eV": [4.26, 4.41], "mean_tensile_surface_stress_averaged_over_directions_N_per_m": 1.4, "outer_atoms_move_out_from_slab_middle_A": [{"Cu": -0.09, "Al": -0.05}, {"Cu": -0.12}]}, "ground_state": {"method": "r²SCAN", "program": "dft", "energy_above_hull_meV_per_atom": 11, "magnetic_order": "none"}, "notes_on_the_results": {"notes": ["Another cut of this face gives 1.73 J/m².", "The remaining notes are on the crystal's structure and ground state.", "The crystal's structure is within 0.1 Å of space group Pm-3m.", "The crystal lies 11 meV per atom above another structure of this formula, one from the Materials Project in space group Pmmn."]}, "run_times": {"this_property": ["The learned potential PET-OMat, first guess at the structure, which DFT may not use (4 atoms): 15 s on 4 vCPUs (AMD EPYC).", "The learned potential PET-OMat, screening and relaxations of candidate slabs, 3 runs (at most 112 atoms): from 32 s (1 face) to 96 s (8 faces) on 16 vCPUs (AMD EPYC), summing to 2.8 min.", "r²SCAN relaxation in a fixed cell, 4 runs (cell with vacuum): from 17 s (16 atoms, 100 k-points, 4 steps) to 53 s (48 atoms, 35 k-points, 5 steps) on 16 vCPUs (AMD EPYC), summing to 2.4 min.", "r²SCAN single point, 4 runs: from 17 s (8 atoms, 2,288 k-points) to 83 s (48 atoms, 88 k-points, cell with vacuum) on 16 vCPUs (AMD EPYC), summing to 3.1 min.", "r²SCAN single point, 4 runs: from 13 s (4 atoms, 4,050 k-points) to 53 s (16 atoms, 225 k-points, cell with vacuum) on 4 vCPUs (AMD EPYC), summing to 2.5 min.", "Together these used 2.4 vCPU-hours.", "These runs were for 4 cuts of its faces together."]}}